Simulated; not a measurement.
{"property": "adsorption energy", "adsorbate": "Hacac", "adsorbate_name": "acetylacetone (enol)", "adsorbate_formula": "C5H8O2", "surface": "bare Ag(111)", "series": ["Adsorption of Hacac on the close-packed faces of bare metals, changing the metal"], "definition": "The energy of the slab with one adsorbate, less those of the relaxed clean slab and the free adsorbate, so that a negative one means binding. It has no zero-point, thermal or spin–orbit term.", "method": "Plane-wave PAW DFT, with a dipole correction and Gaussian smearing of 0.2 eV, extrapolated to none. r²SCAN+rVV10 relaxed the slabs at a cutoff of 570 eV with a shifted 2×2 mesh, and their energies are single points with a shifted 4×4 mesh. rev-vdW-DF2 and vdW-DF2 each relaxed the lowest structure and its references again, with no search of its own (so a looser form may be lower in it) and with the slab scaled to its own lattice, at 510 eV (570 for vdW-DF2). The free adsorbate is in a box, at Γ with 0.01 eV of smearing, relaxed from a conformer that the learned potential OrbMol chose. The DFT code's cutoffs are the middle of a smooth edge, and its single points have its search for lower electronic states. The slab's runs have no spin.", "slab": "The slab was cut from the bulk crystal, with 4 atomic layers. The lowest 2 are held at the bulk's places. Its cell has 64 Ag, and one adsorbate on one side, which is 0.87 per nm².", "search": "The learned potential PET-MAD with D3 and another learned potential proposed poses from 240 starts and 48 further moves. DFT took a few steps in 10 trials, and went on to relax 4. The search was for the whole molecule, and didn't look for its reactions, whose products may lie much lower. Starts were put in contact, so a barrier may lie between the gas and a structure here.", "known_errors": "Against 16 measured energies of NH₃ and small organic molecules on Cu, Ag, Au and Pt, r²SCAN+rVV10 failed our check. It missed them by 0.22 eV on average (31% of their mean), always binding too strongly, and changes between like cases by 0.22 eV (42%). The other methods' errors in the energies were 11% in rev-vdW-DF2, 34% in vdW-DF2 and 55% in RPBE (4 cases). Against the RPA on its own structures, on Cu, Ru, Mo and TiN, r²SCAN+rVV10 bound molecules more strongly by 0.42 eV on average (44%, in 38 cases), and atoms and radicals by 0.45 eV (12%, in 17). rev-vdW-DF2 did so by 21% and 13%. In 70 random cases, two searches that were at least as thorough as this one differed by over 0.05 eV in five (by up to 1.2 eV, or about 50%), and in a sixth only one of them found a minimum with the molecule whole. So a lower structure is missed in a few per cent or more. In 25 cases, 1.3 to 2 times the area moved the energy by 0.02 eV on average (1%), and 0.19 at most. On ten metallic faces two more held layers moved CO's and O's energies by 0.06 eV on average (2%), and by 0.13 at most.", "adsorption_energy_eV": {"r²SCAN+rVV10": -0.8, "rev-vdW-DF2": -0.56, "vdW-DF2": -0.52}, "agreement": "The 3 functionals agree on the sign. They span 0.28 eV, or 35% of r²SCAN+rVV10's value.", "log10_of_the_desorption_rate_per_s": {"about": "Only an estimate, which takes the binding energy for the barrier. Its prefactor of 1e16 per second is assumed, and could be off by two or three powers of ten. Each 0.1 eV of error in the energy is about another, and r²SCAN+rVV10 mostly binds too strongly, so the true rate is probably higher, and may lie outside the range. A reaction may come first.", "150 °C": {"r²SCAN+rVV10": 6, "range_over_the_functionals": [6, 10]}, "300 °C": {"r²SCAN+rVV10": 9, "range_over_the_functionals": [9, 11]}}, "in_r²SCAN+rVV10": {"geometry": {"about": "A bond here is a distance within 0.4 Å of the sum of two covalent radii, or 0.3 Å with H, and a partial one within about 0.7 Å.", "binding": "Its O is near enough to the surface's Ag for a long or partial bond.", "bonds_to_the_surface": {"adsorbate O (which had bonds to 1 C) to surface Ag": {"ang": [2.7], "bond_index_ICOBI": [0.04]}}, "height_of_its_lowest_O_over_the_outermost_Ag_ang": 2.71, "its_most_changed_bonds_free_and_adsorbed_ang": {"O–H": [[1.036, 1.026]]}, "largest_move_in_the_slab_but_for_H_ang": {"Ag": 0.05}, "shortest_distance_to_its_periodic_images_ang": 5.01}, "parts_of_the_energy_eV": {"straining_the_slab": 0.01, "straining_the_adsorbate": 0.02, "between_its_periodic_images_without_the_slab": -0.01, "joining_the_two_in_those_shapes": -0.82}, "rVV10's_term_within_the_whole_eV": -0.5, "bader_charges_e": {"net_on_the_adsorbate's_atoms": -0.05, "at_its_closest_bonds_before_and_after": {"adsorbate O (which had bonds to 1 C)": [-1.2, -1.21], "surface Ag": [-0.02, 0.07]}}, "dipole_of_the_free_adsorbate_debye": 3.12, "work_function_clean_and_covered_eV": [4.51, 3.75], "d_band_centre_of_the_clean_site_from_the_fermi_level_eV": {"Ag": -4.39}, "structure": {"about": "In Å, from the slab's nearest atom, with z along the outward normal.", "cell_ang": [[11.53, 0.0, 0.0], [-5.765, 9.985, 0.0], [0.0, 0.0, 28.0]], "adsorbate": ["C -2.46 -0.14 3.23", "C -1.18 -0.89 2.99", "O -0.14 -0.25 2.68", "C -1.16 -2.31 3.17", "C 0.04 -2.99 3.13", "C 0.18 -4.44 3.38", "O 1.16 -2.36 2.85", "H -3.33 -0.73 2.96", "H -2.45 0.80 2.67", "H -2.52 0.10 4.29", "H -2.07 -2.84 3.41", "H 0.81 -4.59 4.26", "H -0.78 -4.92 3.53", "H 0.71 -4.91 2.54", "H 0.89 -1.38 2.72"], "nearest_atoms_of_the_slab": ["Ag 0.00 0.00 0.00", "Ag 0.00 -5.02 -0.06", "Ag -2.90 -0.01 -0.07", "Ag 1.45 -2.52 -0.04", "Ag -1.46 -2.52 -0.02", "Ag -1.45 2.49 -0.04", "Ag 2.88 -5.01 -0.03", "Ag -4.33 -2.51 -0.03", "Ag 2.89 -0.01 -0.04", "Ag -4.33 2.48 -0.03"]}}, "as_the_other_functionals_relaxed_it": {"rev-vdW-DF2": {"lattice_longer_by_percent": 0.8, "binding": "No atom of it is within bonding distance of the surface, and it has no ordinary hydrogen bond.", "distance_from_its_O_to_Ag_ang": 2.86}, "vdW-DF2": {"lattice_longer_by_percent": 6.2, "binding": "No atom of it is within bonding distance of the surface, and it has no ordinary hydrogen bond.", "distance_from_its_O_to_Ag_ang": 3.0}}, "orbital_levels_from_the_vacuum_eV": {"about": "An empty level within 1.2 eV of the vacuum is left out.", "r²SCAN+rVV10": {"free_adsorbate": {"highest_filled": -6.14, "lowest_empty": -2.11}}}, "runs_below": "They are those on the slab with its adsorbate, and any that ran out of memory. The references' had like inputs, and are left out with their warnings. The first steps were stopped after six on purpose, which the DFT code can call a failure.", "run_times": ["relaxations with a learned potential, and not DFT (79 atoms): 26 s on one shared H100.", "search for poses with the learned potential PET-MAD-S 1.6.0 and D3 (79 atoms): 1,090 s on 16 vCPUs (AMD EPYC).", "r²SCAN+rVV10 first steps from several poses in the DFT code, 3 runs (79 atoms): 983 to 2,137 s each on 8 vCPUs (AMD EPYC, Intel Xeon).", "r²SCAN+rVV10 relaxation, 4 runs (79 atoms): 993 to 1,614 s each on 8 vCPUs (AMD EPYC, Intel Xeon).", "r²SCAN+rVV10 single point (79 atoms): 2,001 s on 16 vCPUs (AMD EPYC).", "rev-vdW-DF2 relaxation (79 atoms): 628 s on 8 vCPUs (AMD EPYC).", "rev-vdW-DF2 single point (79 atoms): 135 s on 16 vCPUs (Intel Xeon).", "vdW-DF2 relaxation (79 atoms): 2,145 s on 8 vCPUs (Intel Xeon).", "vdW-DF2 single point (79 atoms): 249 s on 16 vCPUs (Intel Xeon)."]}